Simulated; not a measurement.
{"formula": "Y5Co4Si10", "space_group": "P4/mbm", "property": "relaxed structure and formation energy", "method": {"name": "r²SCAN", "program": "dft", "known_error": "On alloys and other crystals with few anions or none in our tests, it missed measured formation enthalpies by 0.05 eV per atom and volumes by 1.5% on average. Its competing phases and elements may have used any of our builds. Put on one zero, their energies agreed within 0.13 meV per atom in nine of ten, but about one magnetic run in fifty ended in another state."}, "notes": ["The hull is built from a list of measured and predicted phases of these elements, in the same method. Most of those were relaxed by a learned potential and then loosely by DFT, which in a few left the potential's cell as it was.", "In our tests the cohesive energies of 22 transition metals missed by 0.4 eV per atom on average, and a compound carries its elements' errors in proportion.", "The states at the Fermi level are averaged over about 0.1 eV.", "A label such as Y1 counts that element's sites, in the structure's order.", "The formation energy is relative to hcp Y (ferromagnetic in r²SCAN, unlike the real metal; the moments lower that metal by about 40 meV per Y atom), ferromagnetic fcc Co (lower in r²SCAN than its usual form) and diamond Si.", "Our list of phases has no other structure of this formula, so none was compared.", "r²SCAN puts the magnetic metals Cr, Fe and Co too low in energy beside many of their compounds, so one that has been made can seem unstable, most of all where that element is among its competing phases. In our tests, the formation energies of CoSb, Co₂P, Zr₂Co, HfCo₂, FeGe, FeSi and Cr₃Si lay about 0.1 to 0.2 eV per atom above measured ones, but those of Pt's alloys with Cr or Fe (CrPt₃, FePt, FePt₃ and Fe₃Pt) lay about as far below."], "structure": {"cell": {"a": 12.38, "c": 4.063}, "sites": [["Y", "2a", 0, 0, 0], ["Y", "4h", 0.1099, 0.6099, 0.5], ["Y", "4h", 0.3206, 0.8206, 0.5], ["Co", "8i", 0.0255, 0.2436, 0], ["Si", "4g", 0.4313, 0.9313, 0], ["Si", "8i", 0.1519, 0.8014, 0], ["Si", "8j", -0.0055, 0.1701, 0.5]], "relaxed_in": "r²SCAN", "before_relaxation": {"source": "a guess, made by putting other elements into a known structure and scaling its cell", "space_group": "P4/mbm", "cell": {"a": 12.291, "c": 4.159}, "sites": [["Y", "2a", 0, 0, 0], ["Y", "4h", 0.1164, 0.6164, 0.5], ["Y", "4h", 0.3242, 0.8242, 0.5], ["Co", "8i", 0.0205, 0.2454, 0], ["Si", "4g", 0.4339, 0.9339, 0], ["Si", "8i", 0.1635, 0.7996, 0], ["Si", "8j", 0.0033, 0.1573, 0.5]]}}, "values": {"formation_energy_eV_per_atom": -0.677, "energy_above_hull_meV_per_atom": 60, "cohesive_energy_eV_per_atom": 5.21, "band_gap_eV": 0.0, "states_at_fermi_level_per_eV_per_atom": 0.43, "unenhanced_sommerfeld_coefficient_mJ_per_K2_per_mol_of_atoms": 1.01, "density_g_per_cm3": 5.13, "volume_Å3_per_atom": 16.39, "magnetic_order": "none", "dimensions_of_bonding": 3, "is_polar": false, "nearest_neighbours_Å": {"Co–Si": 2.26, "Y–Si": 2.81}, "neighbours": {"Y1": "12 Si (8 at 2.93 and 4 at 3.10 Å) and 4 Co at 3.03 Å", "Y2": "10 Si (2 at 3.01, 4 at 3.05 and 4 at 3.17 Å), 4 Co at 3.20 Å and 3 Y (2 at 3.68 and 1 at 3.69 Å)", "Y3": "8 Si (2 at 2.81, 4 at 2.92 and 2 at 2.95 Å), 4 Co at 2.94 Å and 3 Y (2 at 3.68 and 1 at 3.69 Å)", "Co": "5 Si at 2.26 to 2.43 Å and 5 Y (2 at 2.94, 1 at 3.03 and 2 at 3.20 Å)", "Si1": "2 Co at 2.38 Å, 1 Si at 2.40 Å and 6 Y (2 at 2.81 and 4 at 3.05 Å)", "Si2": "2 Co at 2.27 and 2.43 Å, 3 Si (1 at 2.62 and 2 at 2.75 Å) and 5 Y (2 at 2.92, 1 at 3.10 and 2 at 3.17 Å)", "Si3": "2 Co at 2.26 Å (128° apart), 4 Si (2 at 2.75 and 2 at 2.98 Å) and 4 Y (2 at 2.93, 1 at 2.95 and 1 at 3.01 Å)"}, "lowest_mixture_of_other_formulas": [{"formula": "YCoSi2", "space_group": "P2_1/m", "share_of_atoms": 0.779, "formation_energy_eV_per_atom": -0.752, "structure_is_by_analogy": true}, {"formula": "Y3Si5", "space_group": "P-62c", "share_of_atoms": 0.168, "formation_energy_eV_per_atom": -0.725, "structure_is_from": "our own calculations"}, {"formula": "YCo3Si6", "space_group": "P-3m1", "share_of_atoms": 0.053, "formation_energy_eV_per_atom": -0.557, "structure_is_from": "our own calculations"}], "energy_above_that_mixture_meV_per_atom": 60}, "notes_on_the_results": {"notes": ["DFT reaches this structure both by itself and after a learned potential has taken the relaxation's first steps. No distortion of lower symmetry was looked for, except any that an order of spins or orbitals brings, so the crystal may be unstable against one.", "No lower state came from starting with parallel or opposed spins."]}, "run_times": {"relaxation_and_ground_state": ["The learned potential PET-OMat, first guess at the structure, which DFT may not use (38 atoms): 7 s on 4 vCPUs (Intel Xeon).", "r²SCAN single point, 3 runs (38 atoms): from 27 s (48 k-points, light settings) to 70 s (16 k-points, spin-polarised) on 4 vCPUs (Intel Xeon), summing to 2.2 min.", "r²SCAN single point, 10 runs: from 10 s (38 atoms, 81 k-points, light settings) to 44 s (76 atoms, 24 k-points, spin-polarised, light settings) on 16 vCPUs, summing to 5.0 min.", "r²SCAN relaxation, 2 runs (38 atoms, 6 steps): 20 s (32 k-points) and 21 s (81 k-points) on 16 vCPUs (Intel Xeon).", "r²SCAN single point with band energies (38 atoms, 80 k-points, bands at 51 k-points): 33 s on 16 vCPUs (Intel Xeon).", "Together these used 1.8 vCPU-hours."]}}